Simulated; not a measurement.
{"material": "amorphous Y₀.₇Nd₀.₃O₁.₅ on monolayer WSe₂", "family": "amorphous insulators on monolayer channels", "design": {"channel": "WSe2", "host": "Y", "guest": "Nd", "share": 0.3, "nitrogen": 0}, "what": "one periodic stack of partly crystallised Y₀.₇Nd₀.₃O₁.₅ and monolayer WSe₂, with two interfaces", "formula": "Nd14W12Y32H8O73Se24", "method": "A stack is periodic, with one perfect trigonal prismatic sheet of 12 formula units between the two faces of a film of the insulator. The film was melted and quenched alone by the learned potential PET-MAD, with every mass set to 25 u, and four hydrogens on each face, which extra anions balance (two H₂O in an oxide). Restraints kept it within 21 Å, the anions apart, and each hydrogen on an anion near its face. That potential, with D3's dispersion, laid the sheet on the film and set the stack's height. Then r²SCAN+rVV10 relaxed its atoms for up to about eight steps at Γ, and r²SCAN at one other k-point lined up the sheet and the film's middle by the potentials at their atoms. The insulator's edges are medians over 6 cells of the glass alone, which PET-MAD quenched and r²SCAN relaxed. They are from PBE0 with 1/ε∞ of exact exchange, in one snapshot of PET-MAD's zero-point and 300 K vibrations. The sheet is cut from the 2H crystal, as r²SCAN+rVV10 relaxes that. Its edges are the free sheet's in HSE06, each moved as spin–orbit coupling moves r²SCAN's. The code is our DFT code, but for the crystal, the spin–orbit shifts and the glass's ε∞, which are VASP's.", "check_against_measurements": {"summary": "This method failed its check, against 20 barriers for holes by photoemission on MoS₂ and WS₂ of one or more layers. A change of insulator was 1.31 eV off (root mean square), where 0.5 was allowed and predicting no change gives 1.28. The values were 1.0 eV off, and the worst, one each of TiO₂ and ZnO, 2.5 eV. Three changes of channel on silica were 0.95 eV off, against 0.57. Six conduction edges by internal photoemission were from 0.4 eV too low to 1.4 eV too high. These figures are from before hydrogen was tethered to the anions in the melt. The channel's gap, which the barrier for electrons subtracts, is unchecked, as are the density, the permittivity and the bonds.", "properties": {}}, "known_limit": "Where our DFT code holds a lanthanide's 4f shell in the core, it uses pslibrary's PAW files with an added f projector. That projector was set by agreement with VASP, so a repeat in VASP isn't wholly independent.", "caveats": ["The barriers rest on the dipoles of the film's faces, which the potential and the assumed amount of hydrogen set, and the standard errors leave that out. The potential feels no long-range field, and nothing keeps a film unpolarised. So a stack's barriers are for the film's middle, between faces whose own can differ by 2 eV. An insulator that is grown on a sheet may meet it quite differently, and its screening of the sheet's gap isn't included.", "A stack has a gap if r²SCAN gives it over 0.3 eV at its one k-point. The others are averaged in, and the mean is unsound if they are the majority.", "The learned potential treated Nd as La. DFT has Nd with its 4f shell in the core, so the edges leave out any 4f levels.", "By our own rule, a cell is partly crystallised if its cations' strongest Bragg peak is over half a perfect crystal's. Glassy ones have 0.15 to 0.4 of it, and some lie between.", "The hybrid's gaps of these glasses can miss those of real films by about 2 eV either way. Silica's is 9.9 eV against a measured 8.9 (Afanas'ev and Stesmans, 2000).", "The quick quench leaves defects in some films, such as molecules of water, or silicon with under four anions."], "this_stack": {"electron_barrier_ev": 2.726, "hole_barrier_ev": 0.828, "r2scan_gap_at_one_k_point_ev": 1.446}, "mean_of_all_stacks": {"electron_barrier_ev": 2.738, "hole_barrier_ev": 0.817, "percent_with_a_gap": 100.0}, "partly_crystallised": true, "strongest_bragg_peak_of_the_cations": 0.637, "closest_pair_across_without_hydrogen": {"atoms": "Se–O", "angstrom": 3.12}, "hydrogens_on_no_anion": 0, "oxygens_with_two_or_more_hydrogens": 0, "quench_ps": 15.3, "structure_from_learned_potential": {"lattice_angstrom": [[11.424, 0.0, 0.0], [-5.712, 9.894, 0.0], [0.0, 0.0, 24.397]], "sites_fractional": [["W", 0.1684, 0.6808, 0.0661], ["Se", 0.8348, 0.3465, 0.9982], ["Se", 0.8364, 0.3469, 0.1349], ["W", 0.3362, 0.0145, 0.0673], ["Se", 0.0025, 0.6805, 0.9979], ["Se", 0.0039, 0.6811, 0.1354], ["W", 0.166, 0.1779, 0.0672], ["Se", 0.8363, 0.848, 0.9987], ["Se", 0.8347, 0.846, 0.1351], ["W", 0.3343, 0.5131, 0.0654], ["Se", 0.0023, 0.1791, 0.9979], ["Se", 0.0017, 0.1807, 0.1355], ["W", 0.5027, 0.8483, 0.066], ["Se", 0.1676, 0.5132, 0.9975], ["Se", 0.1675, 0.513, 0.1329], ["W", 0.5034, 0.3456, 0.0671], ["Se", 0.1681, 0.0129, 0.9993], ["Se", 0.1683, 0.013, 0.1354], ["W", 0.6701, 0.6806, 0.0657], ["Se", 0.3335, 0.3435, 0.9998], ["Se", 0.3354, 0.3469, 0.1338], ["W", 0.8366, 0.0144, 0.0672], ["Se", 0.5025, 0.6801, 0.9973], ["Se", 0.5015, 0.6808, 0.132], ["W", 0.6696, 0.1808, 0.0673], ["Se", 0.3356, 0.849, 0.9987], ["Se", 0.3357, 0.8465, 0.1345], ["W", 0.8384, 0.5144, 0.0669], ["Se", 0.5037, 0.1804, 0.9993], ["Se", 0.5025, 0.1798, 0.1358], ["W", 0.0019, 0.8461, 0.0669], ["Se", 0.6714, 0.5126, 0.9989], ["Se", 0.6704, 0.5139, 0.1341], ["W", 0.0009, 0.3452, 0.066], ["Se", 0.671, 0.0147, 0.9989], ["Se", 0.6684, 0.013, 0.1355], ["Nd", 0.5829, 0.8589, 0.7216], ["Y", 0.9548, 0.8238, 0.5172], ["O", 0.8845, 0.6743, 0.45], ["Y", 0.303, 0.6889, 0.5825], ["Y", 0.6985, 0.4389, 0.8545], ["O", 0.0764, 0.4268, 0.3927], ["O", 0.5249, 0.2658, 0.3104], ["O", 0.4009, 0.3779, 0.4732], ["O", 0.149, 0.6205, 0.4984], ["O", 0.1804, 0.1577, 0.8612], ["Y", 0.1136, 0.3739, 0.3107], ["Y", 0.6857, 0.7378, 0.61], ["O", 0.1543, 0.6156, 0.278], ["O", 0.4199, 0.9205, 0.7516], ["O", 0.8925, 0.8622, 0.8565], ["Nd", 0.3812, 0.7149, 0.3286], ["O", 0.8213, 0.4132, 0.6796], ["O", 0.04, 0.0748, 0.7555], ["O", 0.5002, 0.4283, 0.8878], ["O", 0.2089, 0.7873, 0.6365], ["Y", 0.6474, 0.1979, 0.4567], ["Y", 0.2939, 0.9871, 0.5948], ["O", 0.6029, 0.6081, 0.4215], ["O", 0.6988, 0.1175, 0.7363], ["Y", 0.1194, 0.07, 0.3274], ["Y", 0.0676, 0.1509, 0.5576], ["O", 0.5044, 0.9423, 0.319], ["O", 0.6088, 0.0048, 0.8649], ["O", 0.9651, 0.0131, 0.4925], ["O", 0.5861, 0.5139, 0.6044], ["O", 0.4298, 0.0492, 0.4339], ["Nd", 0.4153, 0.5747, 0.8333], ["O", 0.1096, 0.6303, 0.7348], ["Nd", 0.6211, 0.8144, 0.4606], ["O", 0.4012, 0.8879, 0.5438], ["Nd", 0.7302, 0.0107, 0.3146], ["O", 0.8841, 0.3083, 0.2773], ["Y", 0.3856, 0.4182, 0.5705], ["Y", 0.4132, 0.0664, 0.3421], ["O", 0.0907, 0.3198, 0.5112], ["Nd", 0.625, 0.0081, 0.5831], ["Y", 0.9761, 0.6127, 0.6509], ["Nd", 0.2348, 0.2114, 0.6973], ["O", 0.1866, 0.47, 0.8413], ["Y", 0.0891, 0.9662, 0.8187], ["O", 0.9004, 0.5757, 0.3459], ["O", 0.6475, 0.5374, 0.3153], ["O", 0.2734, 0.1888, 0.5658], ["O", 0.8896, 0.1291, 0.8497], ["O", 0.6408, 0.3721, 0.4127], ["Nd", 0.276, 0.498, 0.45], ["O", 0.8777, 0.6377, 0.8551], ["O", 0.1889, 0.9372, 0.5106], ["Y", 0.9983, 0.5622, 0.4228], ["O", 0.995, 0.1657, 0.3496], ["O", 0.036, 0.1512, 0.6429], ["O", 0.5054, 0.0888, 0.6355], ["Y", 0.2047, 0.8563, 0.7256], ["O", 0.7252, 0.7402, 0.5231], ["O", 0.5495, 0.2592, 0.5221], ["Y", 0.3993, 0.9385, 0.8427], ["Y", 0.3378, 0.1606, 0.477], ["O", 0.4146, 0.6294, 0.7424], ["O", 0.0629, 0.3367, 0.7362], ["O", 0.3399, 0.7311, 0.8735], ["Y", 0.5127, 0.5023, 0.709], ["O", 0.1774, 0.7545, 0.3839], ["Y", 0.0908, 0.2582, 0.8155], ["O", 0.5912, 0.7632, 0.2848], ["O", 0.8056, 0.239, 0.5886], ["O", 0.1778, 0.9986, 0.6641], ["O", 0.178, 0.8294, 0.8219], ["O", 0.7011, 0.0469, 0.4896], ["O", 0.1011, 0.5123, 0.6231], ["O", 0.7532, 0.9021, 0.3866], ["Y", 0.7465, 0.187, 0.8212], ["O", 0.322, 0.4344, 0.6539], ["Y", 0.785, 0.721, 0.7845], ["O", 0.3897, 0.5896, 0.5334], ["O", 0.3333, 0.4767, 0.3536], ["O", 0.7659, 0.9624, 0.6502], ["Y", 0.3821, 0.2417, 0.8304], ["O", 0.9592, 0.8577, 0.3227], ["Y", 0.7356, 0.3626, 0.3318], ["O", 0.6973, 0.7133, 0.7016], ["Y", 0.5131, 0.1428, 0.7267], ["O", 0.4885, 0.3047, 0.6887], ["O", 0.5747, 0.2324, 0.8142], ["O", 0.1532, 0.2208, 0.2628], ["Nd", 0.9224, 0.1824, 0.4342], ["O", 0.7316, 0.1807, 0.3744], ["O", 0.5051, 0.7759, 0.6263], ["Nd", 0.6564, 0.3415, 0.6138], ["O", 0.6425, 0.7928, 0.811], ["Y", 0.0803, 0.7583, 0.3089], ["Y", 0.4718, 0.3947, 0.3744], ["O", 0.8641, 0.532, 0.5712], ["Y", 0.9731, 0.423, 0.5459], ["O", 0.2913, 0.1707, 0.3865], ["O", 0.3285, 0.3642, 0.7769], ["O", 0.3656, 0.0796, 0.8923], ["O", 0.8607, 0.3966, 0.8443], ["O", 0.9152, 0.8043, 0.6083], ["Y", 0.7897, 0.7045, 0.3699], ["Nd", 0.548, 0.5766, 0.2486], ["O", 0.3063, 0.0817, 0.7666], ["Nd", 0.6687, 0.5104, 0.4906], ["O", 0.4034, 0.7352, 0.4246], ["Y", 0.2111, 0.521, 0.7031], ["O", 0.23, 0.9691, 0.2957], ["O", 0.8647, 0.3659, 0.4681], ["Nd", 0.073, 0.5924, 0.8299], ["O", 0.982, 0.8044, 0.7393], ["Y", 0.7536, 0.9333, 0.8777], ["Nd", 0.8852, 0.2312, 0.6773], ["Y", 0.9529, 0.9382, 0.679], ["O", 0.621, 0.5146, 0.7903], ["Y", 0.2926, 0.8367, 0.4624], ["O", 0.3135, 0.5148, 0.2488], ["H", 0.1707, 0.608, 0.2399], ["H", 0.2198, 0.2516, 0.2343], ["H", 0.8862, 0.3275, 0.2387], ["H", 0.2844, 0.521, 0.2124], ["H", 0.287, 0.0554, 0.9144], ["H", 0.8943, 0.7266, 0.8694], ["H", 0.466, 0.4018, 0.9245], ["H", 0.3287, 0.7154, 0.9123]]}, "structure_after_r2scan": {"lattice_angstrom": [[11.424, 0.0, 0.0], [-5.712, 9.894, 0.0], [0.0, 0.0, 24.397]], "sites_fractional": [["W", 0.1804, 0.7382, 0.0647], ["Se", 0.8459, 0.4026, 0.997], ["Se", 0.848, 0.4024, 0.1339], ["W", 0.3478, 0.0697, 0.0654], ["Se", 0.0131, 0.7363, 0.9964], ["Se", 0.0153, 0.737, 0.1346], ["W", 0.1783, 0.2338, 0.0655], ["Se", 0.8465, 0.9032, 0.9983], ["Se", 0.8477, 0.9035, 0.1344], ["W", 0.348, 0.5705, 0.0647], ["Se", 0.0134, 0.2351, 0.9962], ["Se", 0.0143, 0.2373, 0.1346], ["W", 0.5139, 0.9018, 0.0658], ["Se", 0.18, 0.5701, 0.9962], ["Se", 0.1791, 0.5712, 0.1314], ["W", 0.5158, 0.402, 0.0652], ["Se", 0.18, 0.0685, 0.997], ["Se", 0.1809, 0.0687, 0.1344], ["W", 0.6797, 0.7356, 0.0664], ["Se", 0.3453, 0.401, 0.9977], ["Se", 0.3489, 0.4017, 0.1324], ["W", 0.8477, 0.0712, 0.0662], ["Se", 0.516, 0.7368, 0.9968], ["Se", 0.5122, 0.7345, 0.1346], ["W", 0.6802, 0.2358, 0.066], ["Se", 0.3489, 0.9036, 0.9967], ["Se", 0.347, 0.9028, 0.134], ["W", 0.8487, 0.5704, 0.066], ["Se", 0.5152, 0.2357, 0.9968], ["Se", 0.5137, 0.2355, 0.1345], ["W", 0.0146, 0.9023, 0.0659], ["Se", 0.6825, 0.5705, 0.9974], ["Se", 0.6805, 0.5687, 0.1346], ["W", 0.013, 0.4013, 0.0646], ["Se", 0.6806, 0.0693, 0.9973], ["Se", 0.68, 0.0691, 0.1347], ["Nd", 0.5882, 0.8488, 0.719], ["Y", 0.9548, 0.8239, 0.5074], ["O", 0.877, 0.6507, 0.4496], ["Y", 0.3064, 0.668, 0.5886], ["Y", 0.6987, 0.4281, 0.851], ["O", 0.0804, 0.4107, 0.3933], ["O", 0.5097, 0.2412, 0.3153], ["O", 0.3814, 0.3527, 0.4726], ["O", 0.1412, 0.5933, 0.4989], ["O", 0.1943, 0.1435, 0.8622], ["Y", 0.0914, 0.3439, 0.3107], ["Y", 0.6962, 0.7415, 0.6063], ["O", 0.1606, 0.6197, 0.2767], ["O", 0.4255, 0.9057, 0.75], ["O", 0.8955, 0.8511, 0.8555], ["Nd", 0.3588, 0.7014, 0.3367], ["O", 0.811, 0.3838, 0.6872], ["O", 0.0527, 0.0672, 0.7574], ["O", 0.5022, 0.42, 0.8847], ["O", 0.2025, 0.7635, 0.6367], ["Y", 0.6361, 0.1838, 0.4602], ["Y", 0.2854, 0.9633, 0.5944], ["O", 0.589, 0.5846, 0.4235], ["O", 0.6989, 0.0938, 0.7348], ["Y", 0.0926, 0.0407, 0.3311], ["Y", 0.0478, 0.1183, 0.5629], ["O", 0.4879, 0.9266, 0.3309], ["O", 0.6237, 0.0088, 0.8602], ["O", 0.0025, 0.0232, 0.4798], ["O", 0.5918, 0.509, 0.606], ["O", 0.4151, 0.0363, 0.4398], ["Nd", 0.4332, 0.5688, 0.8256], ["O", 0.1201, 0.6108, 0.7339], ["Nd", 0.6074, 0.7895, 0.461], ["O", 0.3954, 0.8631, 0.546], ["Nd", 0.7107, 0.9876, 0.3237], ["O", 0.8751, 0.2932, 0.2775], ["Y", 0.3866, 0.3906, 0.5704], ["Y", 0.3892, 0.0442, 0.3465], ["O", 0.0755, 0.2933, 0.514], ["Nd", 0.6196, 0.9968, 0.5837], ["Y", 0.9806, 0.5734, 0.6592], ["Nd", 0.2469, 0.1917, 0.6957], ["O", 0.2023, 0.4753, 0.8417], ["Y", 0.0968, 0.9501, 0.8186], ["O", 0.8918, 0.5518, 0.3463], ["O", 0.6305, 0.5114, 0.3155], ["O", 0.2566, 0.162, 0.5679], ["O", 0.8999, 0.1219, 0.8542], ["O", 0.6384, 0.3595, 0.4147], ["Nd", 0.2635, 0.4748, 0.4562], ["O", 0.8801, 0.6263, 0.849], ["O", 0.18, 0.9094, 0.5113], ["Y", 0.9904, 0.539, 0.4235], ["O", 0.9684, 0.1397, 0.3485], ["O", 0.0469, 0.1519, 0.6503], ["O", 0.5008, 0.0761, 0.6334], ["Y", 0.2108, 0.8381, 0.7249], ["O", 0.7241, 0.7271, 0.5198], ["O", 0.5523, 0.2648, 0.5264], ["Y", 0.4102, 0.9234, 0.8416], ["Y", 0.302, 0.1313, 0.476], ["O", 0.4196, 0.615, 0.7364], ["O", 0.0198, 0.322, 0.7525], ["O", 0.4, 0.7351, 0.8786], ["Y", 0.5223, 0.4973, 0.7003], ["O", 0.1737, 0.7383, 0.3851], ["Y", 0.1001, 0.2479, 0.8188], ["O", 0.5635, 0.7497, 0.2881], ["O", 0.7975, 0.2245, 0.5904], ["O", 0.1771, 0.9771, 0.6657], ["O", 0.1857, 0.807, 0.8245], ["O", 0.6959, 0.0262, 0.4912], ["O", 0.0954, 0.4761, 0.63], ["O", 0.7454, 0.8776, 0.3907], ["Y", 0.7699, 0.1884, 0.8158], ["O", 0.3231, 0.4118, 0.654], ["Y", 0.789, 0.7119, 0.782], ["O", 0.3776, 0.5595, 0.5377], ["O", 0.3472, 0.4722, 0.341], ["O", 0.7654, 0.9646, 0.6487], ["Y", 0.3902, 0.233, 0.8238], ["O", 0.9408, 0.8285, 0.3229], ["Y", 0.7213, 0.3407, 0.3334], ["O", 0.7194, 0.7182, 0.6969], ["Y", 0.5232, 0.1298, 0.7244], ["O", 0.4922, 0.2933, 0.6883], ["O", 0.5893, 0.2322, 0.8082], ["O", 0.1417, 0.1956, 0.266], ["Nd", 0.914, 0.1642, 0.4379], ["O", 0.7244, 0.1659, 0.3788], ["O", 0.5144, 0.7667, 0.6248], ["Nd", 0.6589, 0.3305, 0.6144], ["O", 0.6475, 0.786, 0.8059], ["Y", 0.0694, 0.7366, 0.3095], ["Y", 0.4615, 0.3727, 0.3781], ["O", 0.8665, 0.5177, 0.5799], ["Y", 0.9704, 0.4052, 0.5475], ["O", 0.2715, 0.1487, 0.3868], ["O", 0.3138, 0.3479, 0.7728], ["O", 0.3842, 0.0761, 0.8892], ["O", 0.8599, 0.3855, 0.8521], ["O", 0.9315, 0.8764, 0.5929], ["Y", 0.7736, 0.6742, 0.3694], ["Nd", 0.4944, 0.5472, 0.2634], ["O", 0.3122, 0.0656, 0.7658], ["Nd", 0.6672, 0.4993, 0.4912], ["O", 0.3892, 0.7059, 0.4299], ["Y", 0.2044, 0.476, 0.7106], ["O", 0.2108, 0.9496, 0.2973], ["O", 0.8594, 0.3461, 0.4703], ["Nd", 0.0643, 0.5659, 0.8237], ["O", 0.9893, 0.7921, 0.74], ["Y", 0.754, 0.924, 0.8741], ["Nd", 0.8809, 0.2097, 0.6768], ["Y", 0.9586, 0.9323, 0.6811], ["O", 0.6153, 0.5084, 0.7872], ["Y", 0.2859, 0.815, 0.4661], ["O", 0.2569, 0.4849, 0.2414], ["H", 0.1935, 0.5804, 0.2493], ["H", 0.2191, 0.2271, 0.2425], ["H", 0.8808, 0.325, 0.2403], ["H", 0.2408, 0.4844, 0.2026], ["H", 0.3018, 0.0644, 0.9052], ["H", 0.8976, 0.7154, 0.8641], ["H", 0.457, 0.3905, 0.9196], ["H", 0.3144, 0.6642, 0.8926]]}, "definitions": "The barrier for holes is the channel's valence edge less the insulator's, and that for electrons is the insulator's conduction edge less the channel's. By our own rule, the glass's valence edge passes over one filled level for every 20 anions, which in oxides usually puts it 0.2 to 0.7 eV under the highest, and with nitrogen can put it further. Its conduction edge passes over up to as many empty levels that are spread over fewer than ten atoms.", "run_times": ["r²SCAN and HSE06 on the channel in our DFT code, 2 runs (3 to 12 atoms): 24 to 45 s each on 16 vCPUs (AMD EPYC, Intel Xeon).", "melt, quench and vibrations of the glass with PET-MAD, 6 runs (100 atoms): 1,949 to 3,194 s each on 4 vCPUs (AMD EPYC).", "r²SCAN relaxation of the glass in our DFT code, 6 runs (100 atoms): 125 to 705 s each on 16 vCPUs (AMD EPYC).", "levels of the glass in our DFT code, once with HSE06 and twice with dielectric-dependent PBE0, 6 runs (100 atoms): 237 to 841 s each on 16 vCPUs (AMD EPYC, Intel Xeon).", "melt and quench of the film with PET-MAD, 16 runs (127 atoms): 1,577 to 3,429 s each on 4 vCPUs (AMD EPYC).", "relaxation of the sheet on the film with PET-MAD and D3, 16 runs (163 atoms): 368 to 1,013 s each on 4 vCPUs (AMD EPYC).", "r²SCAN+rVV10 relaxation of the stack in our DFT code, 16 runs (163 atoms): 98 to 196 s each on 16 vCPUs (AMD EPYC, Intel Xeon)."]}